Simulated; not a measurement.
{"formula": "Ti6CN2", "space_group": "P4_2/mnm", "property": "surface energy and work function", "of": {"face": "(0 0 1)", "termination": "Ti2N, with Ti2C at 1.55 Å beneath it as cut"}, "method": {"name": "r²SCAN on a slab", "program": "dft", "known_error": "In our r²SCAN tests, work functions were 0.2 eV too low on average and up to 0.7 (37 faces of 16 crystals), and five elements' mean surface energies within 21% of measurement; compounds' are untested."}, "notes": ["The surface stress is rough: in our test on one face of a metal, it went from 0.8 to 1.9 N/m with the mesh and the thickness.", "The cut breaks 48.8 Ti–Ti (2.92 to 3.03 Å) and 16.3 Ti–N (2.07 Å) bonds per nm², for the two new faces together.", "The slab is bare and stoichiometric. A learned potential (PET-OMat) chose its cut and starting positions, from which r²SCAN relaxed it. A reconstruction may have been missed, and no other thickness was tried."], "structure": {"cell": {"a": 4.958, "c": 9.179}, "sites": [["Ti", "4f", 0.2983, 0.2983, 0], ["Ti", "8j", 0.2972, 0.2972, 0.3302], ["C", "2a", 0, 0, 0], ["N", "4e", 0, 0, 0.3344]], "relaxed_in": "r²SCAN", "starting_structure": "a calculated one from the Alexandria database", "slab": {"atoms": 36, "thickness_A": 18.4, "surface_cell": {"a": 4.96, "b": 4.96, "gamma": 90.0}}}, "values": {"surface_energy_J_per_m2": 2.89, "work_function_eV": 3.07, "tensile_surface_stress_averaged_over_directions_N_per_m": 0.0, "outer_atoms_move_out_from_slab_middle_A": {"N": -0.1, "Ti": -0.12}}, "ground_state": {"method": "r²SCAN", "program": "dft", "energy_above_hull_meV_per_atom": 0, "magnetic_order": "none"}, "run_times": {"this_property": ["The learned potential PET-OMat, first guess at the structure, which DFT may not use (18 atoms): 8 s on 4 vCPUs (Intel Xeon).", "The learned potential PET-OMat, screening and relaxations of candidate slabs, 4 runs (at most 112 atoms): from 79 s (1 face) to 5.5 min (12 faces) on 16 vCPUs (AMD EPYC), summing to 10 min.", "r²SCAN relaxation in a fixed cell, 3 runs (cell with vacuum): from 36 s (36 atoms, 64 k-points, 5 steps) to 96 s (54 atoms, 32 k-points, 6 steps) on 16 vCPUs (AMD EPYC), summing to 3.2 min.", "r²SCAN single point, 6 runs: from 16 s (18 atoms, 968 k-points) to 97 s (54 atoms, 66 k-points, cell with vacuum) on 16 vCPUs (AMD EPYC), summing to 4.2 min.", "Together these used 4.8 vCPU-hours.", "These runs were for 3 cuts of its faces together."]}}